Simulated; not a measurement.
{"formula": "Zr4NbZn3", "space_group": "P4/mmm", "property": "optical response and colour of a metal", "method": {"name": "r²SCAN", "program": "dft", "known_error": "In our tests on 21 metals, its reflectance near 633 nm missed the measured one by 4 percentage points in the median, but by 19 to 28 in copper, TiN and AuAl₂, and in an earlier test by 38 in VN."}, "notes": ["The spectrum is that of independent particles, without local fields or spin–orbit coupling. The free electrons' damping isn't calculated, but taken as 0.1 eV. The transitions between bands are smeared by 0.1 eV, and their lifetimes, which would smooth peaks and dips, are left out.", "A reflectance is a flat surface's at normal incidence, and the colour is that of its mirror reflection in daylight. They and ε are means over polarisations. The film is free-standing and has that mean ε, and the sunlight is AM1.5G. The sphere is far smaller than the wavelength, and a value for a range is a mean over photon energy.", "The lowest plasmon is taken as the first energy at which ε₁ rises through zero with an ε₂ under 2, or under 5 if that zero is sharp. The strongest peak of energy loss can lie far higher. Over 8 eV ε₁ often grazes zero, so the plasmon can be many eV wide, and another zero could have counted. Its energy hasn't been tested against measurement."], "values": {"unscreened_plasma_energy_of_free_electrons_eV": 3.7, "least_unscreened_plasma_energy_over_polarisations_eV": 2.25, "polarisation_of_plasmon_and_onset": "across c", "lowest_plasmon_eV": 16.08, "interband_onset_eV": null, "reflectance_percent": {"450 nm": 53, "550 nm": 54, "633 nm": 53, "650 nm": 52}, "permittivity_at_633_nm": {"ε1": 4.2, "ε2": 22}, "interband_ε2": {"0.5 eV": 57, "0.75 eV": 39, "1 eV": 34, "1.25 eV": 32, "1.5 eV": 22, "2 eV": 22, "3 eV": 17, "5 eV": 8.9}, "colour_CIELAB": {"L*": 78, "a*": -1, "b*": 0, "C*": 1}, "sunlight_absorbed_by_an_opaque_piece_percent": 42, "daylight_through_a_10_nm_film_percent": 20, "width_of_hyperbolic_range_eV": 0.0, "absorption_of_a_small_sphere_in_water_um2_per_um3": {"400 to 700 nm": 13, "700 to 1350 nm": 5.5}, "mean_interband_ε2_from_800_to_2500_nm": 35}, "structure": {"cell": {"a": 3.385, "c": 13.228}, "sites": [["Zr", "2g", 0, 0, 0.1281], ["Zr", "2g", 0, 0, 0.3766], ["Nb", "1c", 0.5, 0.5, 0], ["Zn", "1d", 0.5, 0.5, 0.5], ["Zn", "2h", 0.5, 0.5, 0.2528]], "relaxed_in": "r²SCAN", "starting_structure": "a calculated one from the Alexandria database"}, "ground_state": {"method": "r²SCAN", "program": "dft", "energy_above_hull_meV_per_atom": 34, "magnetic_order": "none"}, "notes_on_the_results": {"notes": ["The free electrons' plasma energy is 3.70 eV (4.2 across c and 2.3 along c). The plasmon is given for light polarised across c, where the crystal conducts best. That polarisation's ε₁ first rises through zero at 1.68 eV, but with an ε₂ of 18 that is too damped to count as a plasmon. The lowest zero that is sharp, or has little loss, is the plasmon at 16.08 eV.", "For light polarised across c, the ε₂ of the transitions between bands is already over 1 at 0.3 eV, the lowest energy that is looked at, so no onset is given. A clear window, in which it stays under 1 just above the plasmon, is looked for only where the plasmon lies under 5 eV.", "The absorption of a small sphere of it in water has no strong, clear peak between 0.5 and 5 eV, but rises to 60 μm² per μm³ by 5 eV. The sphere's plasmon needs ε₁ near −3.5 and a small ε₂.", "From 0.62 eV to 1.19 eV, ε₁ is negative for one polarisation and positive for another, and that is the widest of several such stretches. But to count as hyperbolic it has to be larger in size than ε₂ in both, and no such range is 0.05 eV wide. Within that stretch it comes nearest at 0.89 eV, where ε is −11 + 34i across c and 12 + 37i along c."]}, "run_times": {"this_property": ["r²SCAN single point with independent-particle optics (8 atoms, 392 k-points, 120 bands, k·p interpolation between the k-points): 59 s on 4 vCPUs (AMD EPYC)."]}}